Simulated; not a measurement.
{"formula": "BiGaTeO6", "space_group": "P312", "property": "point defect", "of": {"defect": "Te vacancy"}, "method": {"name": "DD-RSH-CAM supercell at one k-point, with the atoms held where r²SCAN left them after a search in PBEsol, and corrected for its size", "program": "VASP 6.6.1, with our DFT code for the band gap and the permittivities, and pydefect 0.10.1 for the correction", "known_error": "This sort of defect wasn't checked systematically, but donors' levels deeper than 0.1 eV were 0.4 eV from measured ones on average, and anion vacancies' 0.2 eV."}, "notes": ["Charges from +4 to −6 were calculated, in a supercell of 72 atoms whose images lie 10.0 Å apart. There, at one mean-value k-point, away from Γ, VASP relaxed 89 defect structures with PBEsol, and then, with r²SCAN, the best at each charge that the defect held. A relaxation stops, often at its first step in the second functional, once it is predicted to gain under 4 meV more in the first or 8 meV in the second, and that gain is counted. One that runs out of steps may have up to 50 meV left. The size correction (after Kumagai and Oba) uses a static permittivity of 22 to 29 by axis.", "The remaining notes are on the crystal's structure and ground state.", "With spin–orbit coupling a gap in r²SCAN is usually too narrow, so it needn't be nearer the real one than the gap without."], "caution": "Some of these results are doubtful; see the notes after them.", "structure": {"cell": {"a": 5.163, "c": 5.01}, "sites": [["Bi", "1a", 0, 0, 0], ["Ga", "1d", "1/3", "2/3", 0.5], ["Te", "1f", "2/3", "1/3", 0.5], ["O", "6l", 0.3741, 0.0073, 0.2854]], "relaxed_in": "r²SCAN", "starting_structure": "a calculated one from the Open Quantum Materials Database"}, "values": {"stable_charges": null, "transition_levels": null}, "ground_state": {"method": "r²SCAN", "program": "our DFT code", "energy_above_hull_meV_per_atom": 0, "magnetic_order": "none"}, "notes_on_the_results": {"notes": ["VASP then ran DD-RSH-CAM on eleven of the defect's structures and on the perfect cell, with the atoms held. Those are the states that were stable in r²SCAN or might become so, and the hybrid hasn't tested any other charge. The valence-band top is the perfect cell's highest level, moved by r²SCAN's step from its k-point to the true top, and the gap of 4.4 eV is DD-RSH-CAM's by our DFT code. These values leave out spin–orbit coupling, which narrows the ground state's gap by 0.53 eV. DD-RSH-CAM's share of exact exchange falls from 100% at short range to 22% at long range, which is the inverse of the crystal's electronic permittivity, and is half way between at 0.3 Å.", "Its levels in DD-RSH-CAM aren't settled, since not every run finished soundly.", "Counting from the valence-band top, the study from r²SCAN's energies, in HSE06's gap of 3.6 eV, has (+4/+3) at 0.15 eV; (+3/+1) at 0.65 eV; (+1/−1) unsettled at 1.01 eV; (−1/−2) at 1.10 eV; (−2/−5) at 1.29 eV; (−5/−6) at 1.34 eV. That puts (+4/+3) 3.43 eV, (+3/+1) 2.94 eV, (−1/−2) 2.49 eV, (−2/−5) 2.30 eV and (−5/−6) 2.24 eV below HSE06's conduction-band bottom. That study's energy at a charge of −5 isn't plain r²SCAN's, whose self-interaction tends to spread a carrier. The trapped hole's energy is taken from its orbital, as calculated in the same structure without that carrier. Not all of that study's levels are settled.", "These further numbers aren't settled. By DD-RSH-CAM's own states, at +4, +3, +1, −1, −2, −3, −4, −5 and −6, (+3/+1) lies 1.18 eV above the valence-band top, (+1/−2) lies 1.72 eV above the valence-band top, the metastable (−5/−6) lies 1.80 eV above the valence-band top, (−2/−3) lies 1.99 eV above the valence-band top and (−3/−6) lies 1.99 eV above the valence-band top.", "The remaining notes are on the crystal's structure and ground state.", "Without spin–orbit coupling, a wide gap in r²SCAN of an oxide of Bi is typically within about 10% of the measured edge of absorption."]}, "run_times": {"this_property": ["Our DFT code, r²SCAN DFPT permittivity and Born charges with their ground state (9 atoms, 96 k-points, further k-points of its own for the field's response): 29 s on 4 vCPUs (AMD EPYC).", "Our DFT code, RPA@r²SCAN dielectric matrix at one q-point with its ground state (9 atoms, 2×2×2 k-mesh, 1,038 empty bands, 150 eV screening cutoff): 14 s on 16 vCPUs (AMD EPYC).", "Our DFT code, DD-RSH-CAM single point (9 atoms, 96 k-points): 28 s on 16 vCPUs (AMD EPYC).", "Our DFT code, DD-RSH-CAM's screened stand-in single point with band energies (9 atoms, 96 k-points, bands at 3 k-points): 50 s on 16 vCPUs (AMD EPYC).", "Our DFT code, r²SCAN single point (9 atoms, 96 k-points): 7 s on 4 vCPUs (AMD EPYC).", "Our DFT code, HSE06 single point with band energies (9 atoms, 96 k-points, bands at 3 k-points): 39 s on 16 vCPUs (AMD EPYC).", "Our DFT code, r²SCAN single point with band energies (9 atoms, 6×6×6 k-mesh, bands at 4 k-points): 10 s on 4 vCPUs (AMD EPYC).", "Our DFT code, r²SCAN DFPT Γ-point phonons, permittivity and Born charges with their ground state (9 atoms, 96 k-points, further k-points of its own for the field's response): 17 s on 16 vCPUs (AMD EPYC).", "pydefect, finite-size charge corrections, 118 runs: 2 to 5 s each on 4 vCPUs, summing to 4.8 min.", "Its runs, timed or not, include those on the perfect crystal, and the semilocal search for the defect's structures."]}}